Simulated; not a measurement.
{"formula": "NpOI", "space_group": "P4/nmm", "property": "a calculation that gave no result", "of": {"calculation": "the electrons' response", "settings": {"functional": "hse06"}}, "method": {"name": "the electrons' response in HSE06, for the crystal as relaxed in r²SCAN+rVV10", "program": "dft"}, "notes": ["The remaining notes are on the crystal's structure and ground state.", "A partly filled 5f shell has several states in r²SCAN, and a calculation can end in one that is up to 0.1 eV per atom above the lowest, with another gap and another ranking of the magnetic orders.", "The ground state's moments on neptunium are the spins alone, without the orbital moments that spin–orbit coupling brings. The real moments on neptunium, and their order, may be quite different, or they may vanish.", "r²SCAN puts the filled 5f levels of neptunium too high and the empty ones too low, so the real gap may be much wider than r²SCAN's, as it was by 1.5 to 2 eV in our tests of three dioxides.", "With spin–orbit coupling a gap in r²SCAN+rVV10 is usually too narrow, so it needn't be nearer the real one than the gap without.", "r²SCAN+rVV10 can choose the wrong magnetic order, or give one to a crystal that really has none."], "caution": "The crystal's structure or ground state is in some doubt; see the notes after the results.", "structure": {"origin_choice": 2, "cell": {"a": 4.08, "c": 8.918}, "sites": [["Np", "2c", 0.25, 0.25, 0.127], ["O", "2a", 0.75, 0.25, 0], ["I", "2c", 0.25, 0.25, 0.6717]], "relaxed_in": "r²SCAN+rVV10", "starting_structure": "a measured one from the Crystallography Open Database"}, "ground_state": {"method": "r²SCAN+rVV10", "program": "dft", "energy_above_hull_meV_per_atom": 0, "magnetic_order": "antiferromagnetic", "kind_of_order_is_decided_in_this_method": false}, "notes_on_the_results": {"notes": ["The electrons, or their response, did not reach self-consistency.", "The remaining notes are on the crystal's structure and ground state.", "The magnetic order is undecided, since the states that were compared may fill their orbitals differently.", "In rougher runs, whose k-points may differ, another magnetic order lies only 1.7 meV per Np above the one that is given, and has a gap in r²SCAN+rVV10 that is about 0.3 eV narrower. Relaxing the crystal in its magnetic order failed or led to another order, so its structure is not its own minimum.", "An earlier run with moments ended about 11 meV per atom below the ground state that is given, in a state of the electrons that the final runs didn't find again. So the crystal's energy is probably too high by about that, and the differences between its magnetic orders are in doubt."]}, "run_times": {"this_calculation": ["HSE06 single point (12 atoms, 36 k-points, spin-polarised): 35 min on 16 vCPUs (Intel Xeon).", "HSE06 DFPT permittivity and Born charges with their ground state, stopped by an error, 2 runs (12 atoms, 36 k-points, spin-polarised): 24 min each on 32 vCPUs (Intel Xeon).", "Together these used 35 vCPU-hours."]}}